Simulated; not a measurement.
{"material": "P-6m2 MoP(10-11) on Fd-3m MgCu₂(111)", "family": "joints between two conductors", "design": {"substrate": "MgCu2", "film": "MoP", "fit": 1}, "method": "One abrupt interface between two stoichiometric slabs in vacuum, at 0 K, with the film strained to the substrate. Indices are on the axes of each space group's standard setting. Each crystal was relaxed beforehand in r²SCAN+rVV10 in VASP. The learned potential PET-MAD ranked its faces and endings, and with D3 chose the arrangement, and but for magnetic metals and some other magnets set the film's thinning and inner displacements and each slab's far face, which DFT holds as they are. r²SCAN+rVV10 in our DFT code (PAW, 480 eV, dipole correction) relaxed up to 6 Å on each side of the interface, and the same atoms of each slab alone, for up to three pairs of endings. The values are those of the pair with the highest work of separation less the cost of its two cuts, which is the potential's less what the bare slabs gain in DFT.", "check_against_measurements": {"summary": "The works were compared with published values for 30 pairs. The 6 pairs of solid elements, whose values rest on estimated surface energies, were 0.27 J/m² off (root mean square), but the 24 of a metal on a carbide, nitride or boride, mostly measured as liquid drops and then raised by 28% (the median by which the solid metals' calculated surface energies exceed their liquids' measured surface tensions), were 1.3 J/m² too high on average, and their differences hardly beat predicting none (1.15 against 1.26 J/m²). The work functions of 41 faces, nearly all of elements, were 0.31 eV off, and 0.11 eV too low on average. Works between other compounds, and the distance, are unchecked. About a fifth of the library was added after this comparison: most of its magnets, ordered alloys and semimetals, every crystal of over 24 atoms, and those with Pr, Nd or a noble gas.", "properties": {"work of separation": {"bar": "missed, with an error in a change of 1.18 J/m², against a bar of 0.45 and 1.44 for predicting no change", "least_change_taken_as_resolved": "1.45 J/m²"}, "contact potential": {"bar": "missed, with an error in a change of 0.41 eV, against a bar of 0.30 and 0.82 for predicting no change", "least_change_taken_as_resolved": "0.45 eV"}}}, "warnings": ["Nothing tests how far the two crystals would react in time, or whether this interface could be grown. Other faces, endings or oxygen contents can give very different values."], "substrate": {"formula": "MgCu2", "space_group": "Fd-3m", "lattice_lengths_A": [6.94, 6.94, 6.94], "face": "(111)", "cells_in_the_ending": 1, "outer_planes_before_relaxing": "Cu₃, Mg at 1.5 Å, Cu at 2.0 Å, Mg at 2.5 Å", "on_the_relaxed_bare_face": "each element's outermost atom lies at a depth of 0.0 Å for Cu and 1.2 Å for Mg", "bare_work_function_eV": 4.51}, "film": {"formula": "MoP", "space_group": "P-6m2", "lattice_lengths_A": [3.229, 3.229, 3.18], "face": "(10-11)", "cells_in_the_ending": 1, "outer_planes_before_relaxing": "Mo, P at 0.4 Å, Mo at 2.1 Å, P at 2.5 Å", "on_the_relaxed_bare_face": "each element's outermost atom lies at a depth of 0.0 Å for Mo and 0.0 Å for P", "note": "The lattice lengths are the unstrained crystal's, and the bare levels the strained film's.", "bare_work_function_eV": 4.29}, "fit": "6 cells of MoP(10-11) on 4 of MgCu₂(111), with [10-1-2] along [1-21], in 83.4 Å² and 144 atoms; the film is strained by +1.3% and +0.4% in the plane and −0.2% along its normal", "values": {"work_of_separation_J_per_m2": 3.32, "shortest_distance_across_A": 2.26, "contact_potential_eV": -0.22}, "standard_errors": {}, "definitions": {"work_of_separation_J_per_m2": "The energy to part the interface into two relaxed slabs, with the film still strained.", "shortest_distance_across_A": "The shortest distance between an atom of the substrate and one of the film.", "contact_potential_eV": "The film's work function less the substrate's, on the bare faces that join."}, "search": ["the learned potential PET-MAD, with D3's dispersion, relaxed 48 placings of 3 pairs of endings, and has a work of separation of 3.56 J/m² for this one", "MgCu₂ ends, before relaxing and in one cell of its face, in Cu₃, Mg at 1.5 Å, Cu at 2.0 Å, Mg at 2.5 Å", "MoP ends, before relaxing and in one cell of its face, in Mo, P at 0.4 Å, Mo at 2.1 Å, P at 2.5 Å"], "other_endings": ["in the same DFT with MgCu₂ ending in Mg, Cu at 0.5 Å, Mg at 1.0 Å, Cu₃ at 2.5 Å, which ranks 0.29 J/m² behind: contact potential +0.27 eV and work of separation 3.04 J/m², with a bare work function of 4.02 eV for MgCu₂ and P–Cu nearest across (its joined cell's furthest atom, of Mg, moved 0.41 Å)", "in the same DFT with MgCu₂ ending in Mg, Cu₃ at 1.5 Å, which ranks 0.78 J/m² behind: contact potential +0.97 eV and work of separation 2.63 J/m², with a bare work function of 3.31 eV for MgCu₂ and P–Cu nearest across (its joined cell's furthest atom, of Mg, moved 1.42 Å; less sure, for a rearranged joined cell)"], "bonding": "shortest distance across 2.26 Å (P–Cu, the film's atom first); contacts within 1.17 times their covalent radii and 0.7 Å of both atoms' shortest: P–Cu 12.0 per nm² at 2.26–2.75 Å, Mo–Cu 22.8 per nm² at 2.45–3.14 Å, Mo–Mg 3.6 per nm² at 3.27–3.32 Å", "structure": {"cell_A": [[0.0, 8.499, 0.0], [-9.814, 0.0, 0.0], [0.0, 0.0, 36.0]], "symbols": "Mg Cu Mg Cu Cu Cu Mg Cu Mg Cu Cu Cu Mg Cu Mg Cu Cu Cu Mg Cu Mg Cu Cu Cu Mg Cu Mg Cu Cu Cu Mg Cu Mg Cu Cu Cu Mg Cu Mg Cu Cu Cu Mg Cu Mg Cu Cu Cu Mg Cu Mg Cu Cu Cu Mg Cu Mg Cu Cu Cu Mg Cu Mg Cu Cu Cu Mg Cu Mg Cu Cu Cu P Mo P Mo P Mo P Mo P Mo P Mo P Mo P Mo P Mo P Mo P Mo P Mo P Mo P Mo P Mo P Mo P Mo P Mo P Mo P Mo P Mo P Mo P Mo P Mo P Mo P Mo P Mo P Mo P Mo P Mo P Mo P Mo P Mo P Mo P Mo P Mo", "substrate_atoms": 72, "positions_from_the_learned_potential_A": [[-4.91, 8.5, 6.51], [-4.91, 2.83, 6.93], [-2.46, 1.42, 7.44], [-6.14, 3.54, 8.92], [-3.68, 3.54, 8.92], [-4.91, 1.42, 8.92], [-2.45, 1.42, 10.44], [-4.91, 8.5, 10.91], [-4.91, 2.83, 11.39], [-1.23, 0.7, 12.94], [-3.67, 0.7, 12.94], [-2.45, 2.85, 12.86], [-4.88, 2.8, 14.36], [-2.46, 1.63, 14.89], [-4.93, 8.44, 15.53], [-3.75, 1.96, 17.09], [-6.17, 2.03, 16.79], [-2.43, 8.42, 16.39], [-7.36, 4.25, 6.51], [-7.36, 7.08, 6.93], [-4.91, 5.67, 7.44], [-8.59, 7.79, 8.92], [-6.14, 7.79, 8.92], [-7.36, 5.67, 8.92], [-4.91, 5.67, 10.44], [-7.36, 4.25, 10.91], [-7.36, 7.08, 11.39], [-3.68, 4.95, 12.89], [-6.13, 4.95, 12.91], [-4.9, 7.08, 12.89], [-7.35, 7.04, 14.39], [-4.92, 5.7, 14.88], [-7.36, 4.21, 15.42], [-6.06, 6.28, 17.05], [-8.62, 6.28, 17.0], [-5.07, 4.12, 16.63], [-0.0, 8.5, 6.51], [-0.0, 2.83, 6.93], [-7.36, 1.42, 7.44], [-1.23, 3.54, 8.92], [-8.59, 3.54, 8.92], [-0.0, 1.42, 8.92], [-7.36, 1.42, 10.44], [-0.0, 8.5, 10.91], [-0.0, 2.83, 11.39], [-6.12, 0.69, 12.88], [-8.6, 0.69, 12.88], [-7.36, 2.82, 12.86], [-0.03, 2.8, 14.38], [-7.37, 1.37, 14.82], [-9.77, 8.45, 15.51], [-8.54, 2.04, 16.8], [-1.15, 1.96, 17.11], [-7.36, 8.38, 16.76], [-2.46, 4.25, 6.51], [-2.45, 7.08, 6.93], [-0.0, 5.67, 7.44], [-3.68, 7.79, 8.92], [-1.23, 7.79, 8.92], [-2.46, 5.67, 8.92], [-0.0, 5.67, 10.44], [-2.45, 4.25, 10.91], [-2.45, 7.08, 11.39], [-8.58, 4.95, 12.9], [-1.22, 4.94, 12.89], [-0.0, 7.08, 12.88], [-2.45, 6.93, 14.33], [-9.79, 5.69, 14.86], [-2.45, 4.15, 15.9], [-1.23, 6.37, 16.84], [-3.64, 6.37, 16.84], [-9.65, 4.12, 16.65], [-9.02, 7.38, 29.49], [-9.02, 4.92, 28.98], [-7.39, 5.56, 27.36], [-9.02, 7.4, 27.0], [-7.39, 8.0, 25.28], [-7.39, 5.57, 24.92], [-9.02, 6.17, 23.17], [-7.39, 7.98, 22.82], [-7.39, 4.34, 21.04], [-9.01, 6.16, 20.73], [-7.39, 6.9, 18.87], [-5.64, 0.16, 18.74], [-0.84, 3.13, 29.49], [-0.84, 0.67, 28.98], [-9.02, 1.31, 27.36], [-0.84, 3.15, 27.0], [-9.02, 3.75, 25.28], [-9.02, 1.32, 24.92], [-0.84, 1.92, 23.19], [-9.01, 3.73, 22.83], [-9.02, 0.1, 21.09], [-0.85, 1.91, 20.76], [-9.07, 2.62, 18.93], [-7.39, 4.37, 18.66], [-2.48, 7.38, 29.49], [-2.48, 4.92, 28.98], [-0.84, 5.56, 27.36], [-2.48, 7.4, 27.0], [-0.84, 8.0, 25.28], [-0.84, 5.57, 24.92], [-2.48, 6.18, 23.21], [-0.83, 7.99, 22.85], [-0.84, 4.35, 21.16], [-2.48, 6.17, 20.8], [-0.88, 6.84, 19.02], [-9.13, 0.15, 18.73], [-4.12, 3.13, 29.49], [-4.12, 0.67, 28.98], [-2.48, 1.31, 27.36], [-4.12, 3.15, 27.0], [-2.48, 3.75, 25.28], [-2.48, 1.32, 24.92], [-4.12, 1.92, 23.19], [-2.48, 3.74, 22.86], [-2.48, 0.11, 21.18], [-4.11, 1.91, 20.77], [-2.48, 2.59, 18.99], [-0.94, 4.42, 18.83], [-5.75, 7.38, 29.49], [-5.75, 4.92, 28.98], [-4.12, 5.56, 27.36], [-5.75, 7.4, 27.0], [-4.12, 8.0, 25.28], [-4.11, 5.57, 24.92], [-5.76, 6.17, 23.17], [-4.13, 7.99, 22.85], [-4.12, 4.35, 21.16], [-5.76, 6.16, 20.73], [-4.09, 6.84, 19.01], [-2.49, 0.15, 18.84], [-7.39, 3.13, 29.49], [-7.39, 0.67, 28.98], [-5.75, 1.31, 27.36], [-7.39, 3.15, 27.0], [-5.75, 3.75, 25.28], [-5.75, 1.32, 24.92], [-7.39, 1.91, 23.16], [-5.77, 3.73, 22.83], [-5.75, 0.1, 21.09], [-7.39, 1.91, 20.71], [-5.7, 2.62, 18.94], [-4.03, 4.42, 18.83]], "relaxed_positions_A": [[-4.91, 8.5, 6.51], [-4.91, 2.83, 6.93], [-2.46, 1.42, 7.44], [-6.14, 3.54, 8.92], [-3.68, 3.54, 8.92], [-4.91, 1.42, 8.92], [-2.45, 1.42, 10.44], [-4.91, 8.5, 10.91], [-4.91, 2.83, 11.39], [-1.23, 0.7, 12.95], [-3.68, 0.7, 12.95], [-2.45, 2.85, 12.88], [-4.88, 2.79, 14.39], [-2.45, 1.6, 14.9], [-4.94, 8.45, 15.59], [-3.74, 1.96, 17.11], [-6.17, 2.04, 16.85], [-2.44, 8.42, 16.44], [-7.36, 4.25, 6.51], [-7.36, 7.08, 6.93], [-4.91, 5.67, 7.44], [-8.59, 7.79, 8.92], [-6.14, 7.79, 8.92], [-7.36, 5.67, 8.92], [-4.91, 5.67, 10.44], [-7.36, 4.25, 10.91], [-7.36, 7.08, 11.39], [-3.68, 4.94, 12.91], [-6.13, 4.94, 12.93], [-4.9, 7.08, 12.9], [-7.36, 7.04, 14.4], [-4.92, 5.7, 14.9], [-7.36, 4.21, 15.47], [-6.08, 6.26, 17.07], [-8.61, 6.26, 17.03], [-5.05, 4.12, 16.65], [-0.0, 8.5, 6.51], [-0.0, 2.83, 6.93], [-7.36, 1.42, 7.44], [-1.23, 3.54, 8.92], [-8.59, 3.54, 8.92], [-0.0, 1.42, 8.92], [-7.36, 1.42, 10.44], [-0.0, 8.5, 10.91], [0.0, 2.83, 11.39], [-6.13, 0.69, 12.9], [-8.59, 0.69, 12.9], [-7.36, 2.82, 12.87], [-0.02, 2.79, 14.39], [-7.36, 1.39, 14.85], [-9.77, 8.45, 15.57], [-8.55, 2.03, 16.85], [-1.17, 1.96, 17.13], [-7.36, 8.37, 16.78], [-2.46, 4.25, 6.51], [-2.45, 7.08, 6.93], [-0.0, 5.67, 7.44], [-3.68, 7.79, 8.92], [-1.23, 7.79, 8.92], [-2.46, 5.67, 8.92], [-0.0, 5.67, 10.44], [-2.45, 4.25, 10.91], [-2.45, 7.08, 11.39], [-8.59, 4.94, 12.92], [-1.22, 4.94, 12.9], [-0.01, 7.08, 12.9], [-2.45, 6.93, 14.36], [-9.8, 5.69, 14.89], [-2.45, 4.15, 15.94], [-1.23, 6.37, 16.9], [-3.65, 6.36, 16.9], [-9.67, 4.12, 16.67], [-9.03, 7.43, 29.57], [-9.03, 4.97, 29.07], [-7.39, 5.61, 27.45], [-9.03, 7.45, 27.08], [-7.39, 8.05, 25.36], [-7.39, 5.62, 25.0], [-9.02, 6.19, 23.25], [-7.39, 8.01, 22.91], [-7.39, 4.34, 21.13], [-9.02, 6.16, 20.81], [-7.39, 6.88, 18.92], [-5.69, 0.15, 18.81], [-0.85, 3.18, 29.57], [-0.85, 0.72, 29.07], [-9.03, 1.36, 27.45], [-0.85, 3.2, 27.08], [-9.03, 3.8, 25.36], [-9.02, 1.37, 25.0], [-0.84, 1.96, 23.26], [-9.0, 3.76, 22.92], [-9.02, 0.11, 21.17], [-0.85, 1.93, 20.83], [-9.05, 2.6, 18.98], [-7.39, 4.36, 18.74], [-2.48, 7.43, 29.57], [-2.48, 4.97, 29.07], [-0.85, 5.61, 27.45], [-2.48, 7.45, 27.08], [-0.85, 8.05, 25.36], [-0.85, 5.62, 25.0], [-2.48, 6.21, 23.28], [-0.83, 8.02, 22.93], [-0.84, 4.37, 21.23], [-2.48, 6.19, 20.87], [-0.87, 6.84, 19.08], [-9.08, 0.14, 18.8], [-4.12, 3.18, 29.57], [-4.12, 0.72, 29.07], [-2.48, 1.36, 27.45], [-4.12, 3.2, 27.08], [-2.48, 3.8, 25.36], [-2.48, 1.37, 25.0], [-4.13, 1.96, 23.26], [-2.48, 3.77, 22.94], [-2.48, 0.13, 21.24], [-4.12, 1.93, 20.84], [-2.48, 2.61, 19.0], [-0.9, 4.41, 18.87], [-5.75, 7.43, 29.57], [-5.75, 4.97, 29.07], [-4.12, 5.61, 27.45], [-5.75, 7.45, 27.08], [-4.12, 8.05, 25.36], [-4.12, 5.62, 25.0], [-5.76, 6.2, 23.25], [-4.13, 8.02, 22.93], [-4.12, 4.37, 21.23], [-5.76, 6.17, 20.81], [-4.1, 6.84, 19.07], [-2.49, 0.15, 18.88], [-7.39, 3.18, 29.57], [-7.39, 0.72, 29.07], [-5.75, 1.36, 27.45], [-7.39, 3.2, 27.08], [-5.75, 3.8, 25.36], [-5.75, 1.37, 25.0], [-7.39, 1.94, 23.24], [-5.77, 3.76, 22.92], [-5.75, 0.11, 21.18], [-7.39, 1.91, 20.8], [-5.73, 2.6, 18.99], [-4.06, 4.41, 18.87]], "largest_force_eV_per_A": 0.033}, "run_times": ["structure search with the learned potential PET-MAD and D3 (144 atoms): 245 s on 16 vCPUs (AMD EPYC).", "r²SCAN+rVV10 relaxation of a slab in our DFT code, 7 runs (72 to 144 atoms): 34 to 411 s each on 16 vCPUs (AMD EPYC, Intel Xeon).", "r²SCAN+rVV10 single point of a slab in our DFT code, 7 runs (72 to 144 atoms): 48 to 431 s each on 16 vCPUs (AMD EPYC, Intel Xeon)."]}